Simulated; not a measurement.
{"formula": "Pb2ZrTiO6", "space_group": "R3m", "property": "point defect", "of": {"defect": "As on O's site", "site": ["O", "9b", 0.1768, 0.8232, 0.7987]}, "method": {"name": "DD-RSH-CAM supercell at one k-point, with the atoms relaxed from where r²SCAN left them after a search in PBEsol, and corrected for its size, with r²SCAN's changes of energy in a larger supercell of 130 atoms", "program": "VASP 6.6.1, with our DFT code for the band gap and the permittivities, and pydefect 0.10.1 for the correction", "known_error": "This sort of defect wasn't checked systematically, but donors' levels deeper than 0.1 eV were 0.4 eV from measured ones on average, and anion vacancies' 0.2 eV; those tests had no larger supercell and no relaxation in the hybrid. This method failed a later check on impurities of many sorts, though it would have passed without the cases in Ge. It missed 6 of 24 measured levels, and we allowed at most a fifth. With each missed one put at a band edge, it was off by 19% of the gap on average, and a guess of mid-gap by 28%. That leaves out 82 more, which it hadn't settled or hadn't been run for. Of the 17 in hosts other than Ge it missed 3, and was off by 14%, against that guess's 25%."}, "notes": ["The remaining notes are on the crystal's structure and ground state.", "In a wide-gap oxide of Ti, V, Nb, Ta, Mo or W, the gap in r²SCAN is typically 0 to 15% below the measured edge of absorption, by our tests."], "caution": "Some of these results are doubtful; see the notes after them.", "values": {"host_band_gap_eV": 4.36, "stable_charges": [3, -1], "further_charges_may_be_stable": true, "transition_levels": [{"charges": "+3/-1", "above_valence_band_eV": 2.5, "below_conduction_band_eV": 1.86}]}, "structure": {"cell": {"a": 5.735, "c": 14.245}, "sites": [["Pb", "3a", 0, 0, 0], ["Pb", "3a", 0, 0, 0.4975], ["Zr", "3a", 0, 0, 0.7296], ["Ti", "3a", 0, 0, 0.2297], ["O", "9b", 0.1667, 0.8333, 0.2936], ["O", "9b", 0.1768, 0.8232, 0.7987]], "relaxed_in": "r²SCAN", "starting_structure": "a calculated one from the Materials Project"}, "ground_state": {"method": "r²SCAN", "program": "our DFT code", "energy_above_hull_meV_per_atom": 31, "magnetic_order": "none"}, "notes_on_the_results": {"notes": ["Charges from +3 to −1 were calculated, in a supercell of 60 atoms whose images lie 10.0 Å apart. There, at one mean-value k-point, away from Γ, VASP relaxed 50 defect structures with PBEsol, and then, with r²SCAN, the best at each charge that the defect held. A relaxation stops, often at its first step in the second functional, once it is predicted to gain under 4 meV more in the first or 8 meV in the second, and that gain is counted. One that runs out of steps may have up to 50 meV left. The size correction (after Kumagai and Oba) uses a static permittivity of 30 to 171 by axis. Each of two sites of O had its own search through the charges. The numbers here are for the site O2, on which the defect costs least in r²SCAN, to within 0.05 eV, at a charge of +3.", "VASP then relaxed the perfect cell and five of the defect's structures in DD-RSH-CAM, on the same lattice. The perfect cell's atoms moved by up to 0.05 Å, which gained 0.11 eV, and the defect's structures were given the same moves beforehand. The valence-band top is the perfect cell's highest level, moved by r²SCAN's step from its k-point to the true top. The gap of 4.36 eV is DD-RSH-CAM's by our DFT code on r²SCAN's structure, less the 0.01 eV by which relaxing narrowed it at the cell's k-point. These values leave out spin–orbit coupling, which narrows the ground state's gap by 0.04 eV. DD-RSH-CAM's share of exact exchange falls from 100% at short range to 16% at long range, which is the inverse of the crystal's electronic permittivity, and is half way between at 0.3 Å. Where a band edge is made of d levels whose shell isn't full, DD-RSH-CAM's gap can be far too wide: by 1 to 3 eV in the monoxides from MnO to NiO (Liu et al., 2020, J. Phys.: Condens. Matter 32, 015502). In our tests it is 0.7 eV too wide in TiO₂, whose shell is empty, and in LiCoO₂, whose cobalt has no moment, it is 6.5 eV where HSE06 gives 4.2.", "With r²SCAN, VASP also relaxed the states that are stable or nearly so in a larger supercell, of 130 atoms whose images lie 12.8 Å apart, and corrected them likewise. That changed their energies by −0.19 eV at +3, +0.09 eV at +2, +0.19 eV at +1, +0.14 eV at 0 and −0.06 eV at −1. DD-RSH-CAM wasn't run in that cell, and its energies at those charges are given the same changes.", "As the Fermi level rises through the gap, the defect's charge goes from +3 to −1. (+3/−1) lies 2.50 eV above the valence-band top and 1.86 eV below the conduction-band bottom. It takes more than one electron at once (negative U), and there the charge +2 lies 0.55 eV higher, +1 lies 0.42 eV higher and 0 lies 0.54 eV higher.", "Counting from the valence-band top, the study from r²SCAN's energies, in HSE06's gap of 3.9 eV, has (+3/−1) at 2.14 eV. That puts (+3/−1) 1.74 eV below HSE06's conduction-band bottom.", "At a charge of −1, it has 1 Ti at 2.36 Å, 1 Zr at 2.52 Å and 2 Pb at 2.76 to 2.84 Å, where O had 1 Zr at 2.00 Å, 1 Ti at 2.11 Å and 2 Pb at 2.39 to 2.91 Å. At a charge of +3, it has 2 O at 1.79 Å, where O had 1 Zr at 2.00 Å, 1 Ti at 2.11 Å and 1 Pb at 2.39 Å (of which 1 Pb is now 2.75 Å away, 1 Zr is now 3.05 Å away and 1 Ti is now 2.34 Å away), and lies 1.0 Å off the site, and one Pb atom has moved 1.1 Å away from the defect's site.", "At a charge of +1 it can rearrange, but the best such structure that was found misses being stable by 0.42 eV where it comes nearest: it has 1 O at 1.87 Å, where O had 1 Zr at 2.00 Å, 1 Ti at 2.11 Å and 1 Pb at 2.39 Å (of which 1 Pb is now 2.83 Å away, 1 Zr is now 2.68 Å away and 1 Ti is now 2.35 Å away), and lies 0.5 Å off the site, and one Pb atom has moved 0.9 Å off its site.", "The defect's own relaxation in DD-RSH-CAM gained 0.14 eV at +3, 0.22 eV at +2, 0.18 eV at +1, 0.16 eV at 0 and 0.29 eV at −1.", "At a charge of −1 at least one starting structure didn't settle, or rearranged the whole cell, and is left out.", "The levels on the other site are only for information, and are from r²SCAN's energies in the first supercell, counted from HSE06's valence-band top. On O1 it costs 0.17 eV more in mid-gap, and has (+3/−1) at 2.04 eV.", "No charge more positive than +3 was calculated, though it may reach one, so a level may be missing. Only the nearest neighbours are listed, so longer bonds may be left out. An element's sites are numbered in the order in which the structure lists them.", "The functionals r²SCAN, HSE06 and DD-RSH-CAM agree that this defect can turn positive (a donor level) or negative (an acceptor level), and that it is stable at a charge of +3 and −1. A level counts here however deep it is, and needn't dope the crystal. Further charges may be stable in each. The one level that can be compared is (+3/−1): r²SCAN, HSE06 and DD-RSH-CAM put it 55%, 56% and 57% of the way up their gaps, and differ by 2% of the gap. These results aren't independent: each hybrid starts from r²SCAN's structures and spins and tries no other charge, and r²SCAN takes HSE06's band edges.", "The remaining notes are on the crystal's structure and ground state.", "Another structure of this formula, one from the Materials Project in space group P4mm, lies 10 meV per atom below the crystal."]}, "run_times": {"this_property": ["Our DFT code, r²SCAN DFPT permittivity and Born charges with their ground state (10 atoms, 4×4×4 k-mesh, further k-points of its own for the field's response): 16 s on 4 vCPUs (AMD EPYC).", "Our DFT code, RPA@r²SCAN dielectric matrix at one q-point with its ground state (10 atoms, 4 k-points, 1,214 empty bands, 150 eV screening cutoff): 10 s on 16 vCPUs (AMD EPYC).", "Our DFT code, DD-RSH-CAM single point (10 atoms, 50 k-points): 21 s on 16 vCPUs (AMD EPYC).", "Our DFT code, DD-RSH-CAM's screened stand-in single point with band energies (10 atoms, 50 k-points, bands at 3 k-points): 44 s on 16 vCPUs (AMD EPYC).", "Our DFT code, r²SCAN single point (10 atoms, 4×4×4 k-mesh): 6 s on 4 vCPUs (AMD EPYC).", "Our DFT code, HSE06 single point with band energies (10 atoms, 50 k-points, bands at 3 k-points): 34 s on 16 vCPUs (AMD EPYC).", "Our DFT code, r²SCAN single point with band energies (10 atoms, 5×5×5 k-mesh, bands at 4 k-points): 7 s on 4 vCPUs (AMD EPYC).", "Our DFT code, r²SCAN DFPT Γ-point phonons, permittivity and Born charges with their ground state (10 atoms, 4×4×4 k-mesh, further k-points of its own for the field's response): 17 s on 16 vCPUs (AMD EPYC).", "Our DFT code, r²SCAN DFPT Γ-point phonons with their ground state (10 atoms, 320 k-points): 36 s on 16 vCPUs (AMD EPYC).", "pydefect, finite-size charge corrections, 61 runs: 2 to 3 s each on 4 vCPUs (AMD EPYC), summing to 2.3 min.", "Its runs, timed or not, include those on the perfect crystal, and the semilocal search for the defect's structures."]}}